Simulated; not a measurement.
{"formula": "BaSr2O3", "space_group": "P-3m1", "property": "Bader charges", "method": {"name": "r²SCAN, with Bader's analysis of the density", "program": "our DFT code", "known_error": "In our tests on over 100 crystals, our DFT code's and VASP's mean charges of an element differed by 0.01 e in the median, and by about 0.3 e at most, in perchlorates, where our DFT code's match a calculation with all the electrons."}, "notes": ["A Bader charge is not an oxidation state: in a salt it's usually smaller, and in an alloy it also counts how the atoms share the space.", "Our own script averages the atoms' charges, and gives any maximum of the density on a bond between two like atoms of a non-metal or metalloid to those atoms.", "The remaining notes are on the crystal's structure and ground state.", "The gap in r²SCAN is typically 20 to 30% too narrow, by our tests."], "values": {"mean_charges_e": {"Ba": 1.46, "Sr": 1.54, "O": -1.51}, "mean_basin_volumes_Å3": {"Ba": 23.7, "Sr": 17.4, "O": 17.5}}, "structure": {"cell": {"a": 3.731, "c": 9.197}, "sites": [["Ba", "1a", 0, 0, 0], ["Sr", "2d", "1/3", "2/3", 0.3404], ["O", "1b", 0, 0, 0.5], ["O", "2d", "1/3", "2/3", 0.8189]], "relaxed_in": "r²SCAN", "starting_structure": "a calculated one from the Open Quantum Materials Database"}, "ground_state": {"method": "r²SCAN", "program": "our DFT code", "energy_above_hull_meV_per_atom": 20, "magnetic_order": "none"}, "run_times": {"this_property": ["Our DFT code, r²SCAN single point with Bader charges (6 atoms, 400 k-points): 6 s on 4 vCPUs (AMD EPYC)."]}}